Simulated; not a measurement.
{"series": "GaN with 8 Sc on cation sites, in a cell of 48 formula units, stress-free", "what_changes": "the dopants' arrangement", "about": "These values are gathered from the members' own records, and the series may have further members that aren't given here. A pair of members is compared in the methods that have both. The methods disagree on it if two put it in opposite orders, each by more than any stated margin, and it's otherwise too close to tell if one is within that margin. Signs are counted likewise. A percentage is null where the mean size is within the margin. Agreement between methods doesn't show that they're right.", "quantities": [{"quantity": "the rock salt phase's energy over the wurtzite phase's, in meV per formula unit", "methods_and_checks": ["DFT, from structures that the learned potential PET-MAD proposed. Each semilocal functional has its own relaxations, and any other method is a single point on those of r²SCAN+rVV10. Rock salt's cations are always quasi-random. The nearest checks against measurements follow, for r²SCAN+rVV10. The dopant's share past which rock salt is lower than wurtzite, against where it first appears in films: 33% off on 4 values (mark 25%). This missed our marks. It's 49% against 35 to 40% in AlScN, 37% against 58% in ZnMgO, and 19% against 30% in AlCrN."], "members": [{"member": "in quasi-random arrangement 1", "r²SCAN+rVV10": 599.8, "r²SCAN": 656.1, "PBEsol": 571.5, "LDA": 575.3, "HSE06": 665.1}, {"member": "in quasi-random arrangement 2", "r²SCAN+rVV10": 606.0, "r²SCAN": 662.3, "PBEsol": 577.9, "LDA": 582.2, "HSE06": 670.6}, {"member": "in quasi-random arrangement 3", "r²SCAN+rVV10": 593.8, "r²SCAN": 650.1, "PBEsol": 566.0, "LDA": 569.6, "HSE06": 659.4}, {"member": "in quasi-random arrangement 4", "r²SCAN+rVV10": 596.4, "r²SCAN": 652.7, "PBEsol": 568.8, "LDA": 572.4, "HSE06": 661.8}, {"member": "filling adjacent basal planes in turn", "r²SCAN+rVV10": 583.1, "r²SCAN": 639.8, "PBEsol": 559.5, "LDA": 563.1, "HSE06": 648.9}, {"member": "confined to every second basal plane", "r²SCAN+rVV10": 593.4, "r²SCAN": 649.8, "PBEsol": 566.4, "LDA": 570.0, "HSE06": 658.9}, {"member": "filling whole columns along c", "r²SCAN+rVV10": 610.6, "r²SCAN": 666.8, "PBEsol": 580.9, "LDA": 585.2, "HSE06": 675.5}], "agreement": {"margin": 2.0, "all methods": {"on_each_member's_sign": {"agree": 7, "disagree": 0}, "on_each_pair's_order": {"agree": 20, "disagree": 0, "too_close_to_tell": 1}}, "r²SCAN against r²SCAN+rVV10": {"on_each_member's_sign": {"agree": 7, "disagree": 0}, "on_each_pair's_order": {"agree": 20, "disagree": 0, "too_close_to_tell": 1}, "mean_difference": 56.4, "mean_absolute_difference_as_percent_of_the_mean_size": 9.4, "mean_absolute_difference_in_changes_between_members_as_percent_of_their_mean_size": 1.5}, "PBEsol against r²SCAN+rVV10": {"on_each_member's_sign": {"agree": 7, "disagree": 0}, "on_each_pair's_order": {"agree": 20, "disagree": 0, "too_close_to_tell": 1}, "mean_difference": -27.4, "mean_absolute_difference_as_percent_of_the_mean_size": 4.6, "mean_absolute_difference_in_changes_between_members_as_percent_of_their_mean_size": 18.8}, "LDA against r²SCAN+rVV10": {"on_each_member's_sign": {"agree": 7, "disagree": 0}, "on_each_pair's_order": {"agree": 20, "disagree": 0, "too_close_to_tell": 1}, "mean_difference": -23.6, "mean_absolute_difference_as_percent_of_the_mean_size": 4.0, "mean_absolute_difference_in_changes_between_members_as_percent_of_their_mean_size": 16.5}, "HSE06 against r²SCAN+rVV10": {"on_each_member's_sign": {"agree": 7, "disagree": 0}, "on_each_pair's_order": {"agree": 20, "disagree": 0, "too_close_to_tell": 1}, "mean_difference": 65.3, "mean_absolute_difference_as_percent_of_the_mean_size": 10.9, "mean_absolute_difference_in_changes_between_members_as_percent_of_their_mean_size": 4.6}}}, {"quantity": "the wurtzite phase's gap, in eV", "methods_and_checks": ["DFT, from structures that the learned potential PET-MAD proposed. Each semilocal functional has its own relaxations, and any other method is a single point on those of r²SCAN+rVV10. The gap counts a defect's level. The nearest checks against measurements follow. The HSE06 gap, against AlScN, AlBN, AlYN and ZnMgO films: 12% off on 13 values (mark 10%); the changes are 39% off; 7 of 8 go the right way. This missed our marks."], "members": [{"member": "in quasi-random arrangement 1", "r²SCAN+rVV10": 2.71, "r²SCAN": 2.71, "PBEsol": 2.26, "LDA": 2.49, "HSE06": 3.56}, {"member": "in quasi-random arrangement 2", "r²SCAN+rVV10": 2.7, "r²SCAN": 2.7, "PBEsol": 2.25, "LDA": 2.48, "HSE06": 3.55}, {"member": "in quasi-random arrangement 3", "r²SCAN+rVV10": 2.7, "r²SCAN": 2.69, "PBEsol": 2.24, "LDA": 2.47, "HSE06": 3.55}, {"member": "in quasi-random arrangement 4", "r²SCAN+rVV10": 2.69, "r²SCAN": 2.68, "PBEsol": 2.23, "LDA": 2.46, "HSE06": 3.53}, {"member": "filling adjacent basal planes in turn", "r²SCAN+rVV10": 2.56, "r²SCAN": 2.56, "PBEsol": 2.1, "LDA": 2.33, "HSE06": 3.4}, {"member": "confined to every second basal plane", "r²SCAN+rVV10": 2.66, "r²SCAN": 2.66, "PBEsol": 2.21, "LDA": 2.44, "HSE06": 3.51}, {"member": "filling whole columns along c", "r²SCAN+rVV10": 2.76, "r²SCAN": 2.76, "PBEsol": 2.31, "LDA": 2.54, "HSE06": 3.61}], "agreement": {"margin": 0.03, "all methods": {"on_each_member's_sign": {"agree": 7, "disagree": 0}, "on_each_pair's_order": {"agree": 13, "disagree": 0, "too_close_to_tell": 8}}, "r²SCAN against r²SCAN+rVV10": {"on_each_member's_sign": {"agree": 7, "disagree": 0}, "on_each_pair's_order": {"agree": 13, "disagree": 0, "too_close_to_tell": 8}, "mean_difference": -0.00286, "mean_absolute_difference_as_percent_of_the_mean_size": 0.1, "mean_absolute_difference_in_changes_between_members_as_percent_of_their_mean_size": 7.0}, "PBEsol against r²SCAN+rVV10": {"on_each_member's_sign": {"agree": 7, "disagree": 0}, "on_each_pair's_order": {"agree": 13, "disagree": 0, "too_close_to_tell": 8}, "mean_difference": -0.454, "mean_absolute_difference_as_percent_of_the_mean_size": 16.9, "mean_absolute_difference_in_changes_between_members_as_percent_of_their_mean_size": 8.5}, "LDA against r²SCAN+rVV10": {"on_each_member's_sign": {"agree": 7, "disagree": 0}, "on_each_pair's_order": {"agree": 13, "disagree": 0, "too_close_to_tell": 8}, "mean_difference": -0.224, "mean_absolute_difference_as_percent_of_the_mean_size": 8.4, "mean_absolute_difference_in_changes_between_members_as_percent_of_their_mean_size": 8.5}, "HSE06 against r²SCAN+rVV10": {"on_each_member's_sign": {"agree": 7, "disagree": 0}, "on_each_pair's_order": {"agree": 14, "disagree": 0, "too_close_to_tell": 7}, "mean_difference": 0.847, "mean_absolute_difference_as_percent_of_the_mean_size": 31.6, "mean_absolute_difference_in_changes_between_members_as_percent_of_their_mean_size": 7.0}}}, {"quantity": "the barrier to uniform reversal by the layered hexagonal structure, in meV per formula unit", "methods_and_checks": ["DFT, from structures that the learned potential PET-MAD proposed. Each semilocal functional has its own relaxations, and any other method is a single point on those of r²SCAN+rVV10. A barrier is its top over the starting state, so it leaves out the larger climb from any lower structure on the way. Barriers have no measured values. The nearest checks against measurements follow, for r²SCAN+rVV10. The steepest slope of a uniform reversal's energy against its polarisation, in stress-free cells, against alloy films' coercive fields: 4.0 times as large on 9 values (mark 50%). This missed our marks. In clamped AlScN it's 6 times. Films switch by nuclei and moving walls. That slope's relative changes, against those of coercive fields: the changes are 39% off; 12 of 14 go the right way. This met our marks."], "members": [{"member": "in quasi-random arrangement 1", "r²SCAN+rVV10": 335.9, "r²SCAN": 345.3, "PBEsol": 315.3, "LDA": 323.5, "HSE06": 342.0}, {"member": "in quasi-random arrangement 2", "r²SCAN+rVV10": 336.9, "r²SCAN": 346.4, "PBEsol": 316.3, "LDA": 324.6, "HSE06": 343.2}, {"member": "in quasi-random arrangement 3", "r²SCAN+rVV10": 339.5, "r²SCAN": 349.0, "PBEsol": 319.4, "LDA": 328.0, "HSE06": 345.7}, {"member": "in quasi-random arrangement 4", "r²SCAN+rVV10": 334.1, "r²SCAN": 343.2, "PBEsol": 314.4, "LDA": 322.7, "HSE06": 339.9}, {"member": "filling adjacent basal planes in turn", "r²SCAN+rVV10": 360.2, "r²SCAN": 370.7, "PBEsol": 340.9, "LDA": 350.7, "HSE06": 366.1}, {"member": "confined to every second basal plane", "r²SCAN+rVV10": 344.5, "r²SCAN": 354.5, "PBEsol": 324.3, "LDA": 332.7, "HSE06": 350.6}, {"member": "filling whole columns along c", "r²SCAN+rVV10": 344.0, "r²SCAN": 353.6, "PBEsol": 322.1, "LDA": 330.9, "HSE06": 350.1}], "agreement": {"margin": 2.0, "all methods": {"on_each_member's_sign": {"agree": 7, "disagree": 0}, "on_each_pair's_order": {"agree": 17, "disagree": 0, "too_close_to_tell": 4}}, "r²SCAN against r²SCAN+rVV10": {"on_each_member's_sign": {"agree": 7, "disagree": 0}, "on_each_pair's_order": {"agree": 18, "disagree": 0, "too_close_to_tell": 3}, "mean_difference": 9.66, "mean_absolute_difference_as_percent_of_the_mean_size": 2.8, "mean_absolute_difference_in_changes_between_members_as_percent_of_their_mean_size": 5.4}, "PBEsol against r²SCAN+rVV10": {"on_each_member's_sign": {"agree": 7, "disagree": 0}, "on_each_pair's_order": {"agree": 17, "disagree": 0, "too_close_to_tell": 4}, "mean_difference": -20.3, "mean_absolute_difference_as_percent_of_the_mean_size": 5.9, "mean_absolute_difference_in_changes_between_members_as_percent_of_their_mean_size": 9.8}, "LDA against r²SCAN+rVV10": {"on_each_member's_sign": {"agree": 7, "disagree": 0}, "on_each_pair's_order": {"agree": 17, "disagree": 0, "too_close_to_tell": 4}, "mean_difference": -11.7, "mean_absolute_difference_as_percent_of_the_mean_size": 3.4, "mean_absolute_difference_in_changes_between_members_as_percent_of_their_mean_size": 13.3}, "HSE06 against r²SCAN+rVV10": {"on_each_member's_sign": {"agree": 7, "disagree": 0}, "on_each_pair's_order": {"agree": 18, "disagree": 0, "too_close_to_tell": 3}, "mean_difference": 6.07, "mean_absolute_difference_as_percent_of_the_mean_size": 1.8, "mean_absolute_difference_in_changes_between_members_as_percent_of_their_mean_size": 2.0}}}, {"quantity": "the barrier on the lowest free path found, in meV per formula unit", "methods_and_checks": ["DFT, from structures that the learned potential PET-MAD proposed. Each semilocal functional has its own relaxations, and any other method is a single point on those of r²SCAN+rVV10. A barrier is its top over the starting state, so it leaves out the larger climb from any lower structure on the way. On a free path the rows of atoms needn't reverse in step, so its barrier depends on the cell's size. The main method is r²SCAN+rVV10. The other methods have only the saddle that is highest in the main one. Barriers have no measured values. The nearest checks against measurements follow, for r²SCAN+rVV10. The steepest slope of a uniform reversal's energy against its polarisation, in stress-free cells, against alloy films' coercive fields: 4.0 times as large on 9 values (mark 50%). This missed our marks. In clamped AlScN it's 6 times. Films switch by nuclei and moving walls. That slope's relative changes, against those of coercive fields: the changes are 39% off; 12 of 14 go the right way. This met our marks."], "members": [{"member": "in quasi-random arrangement 1", "r²SCAN+rVV10": 103.2, "r²SCAN": 97.8, "PBEsol": 96.2, "LDA": 102.6, "HSE06": 94.6}, {"member": "in quasi-random arrangement 2", "r²SCAN+rVV10": 100.0, "r²SCAN": 94.9, "PBEsol": 93.5, "LDA": 99.3, "HSE06": 91.9}, {"member": "in quasi-random arrangement 3", "r²SCAN+rVV10": 100.8, "r²SCAN": 95.1, "PBEsol": 94.2, "LDA": 100.8, "HSE06": 91.7}, {"member": "in quasi-random arrangement 4", "r²SCAN+rVV10": 99.4, "r²SCAN": 94.2, "PBEsol": 93.4, "LDA": 99.6, "HSE06": 90.9}, {"member": "filling adjacent basal planes in turn", "r²SCAN+rVV10": 98.2, "r²SCAN": 92.6, "PBEsol": 90.5, "LDA": 96.5, "HSE06": 89.2}, {"member": "confined to every second basal plane", "r²SCAN+rVV10": 102.6, "r²SCAN": 96.7, "PBEsol": 95.7, "LDA": 102.5, "HSE06": 93.1}, {"member": "filling whole columns along c", "r²SCAN+rVV10": 101.3, "r²SCAN": 96.0, "PBEsol": 94.3, "LDA": 100.2, "HSE06": 92.9}], "agreement": {"margin": 2.0, "all methods": {"on_each_member's_sign": {"agree": 7, "disagree": 0}, "on_each_pair's_order": {"agree": 7, "disagree": 0, "too_close_to_tell": 14}}, "r²SCAN against r²SCAN+rVV10": {"on_each_member's_sign": {"agree": 7, "disagree": 0}, "on_each_pair's_order": {"agree": 8, "disagree": 0, "too_close_to_tell": 13}, "mean_difference": -5.46, "mean_absolute_difference_as_percent_of_the_mean_size": 5.4, "mean_absolute_difference_in_changes_between_members_as_percent_of_their_mean_size": 16.3}, "PBEsol against r²SCAN+rVV10": {"on_each_member's_sign": {"agree": 7, "disagree": 0}, "on_each_pair's_order": {"agree": 8, "disagree": 0, "too_close_to_tell": 13}, "mean_difference": -6.81, "mean_absolute_difference_as_percent_of_the_mean_size": 6.8, "mean_absolute_difference_in_changes_between_members_as_percent_of_their_mean_size": 28.6}, "LDA against r²SCAN+rVV10": {"on_each_member's_sign": {"agree": 7, "disagree": 0}, "on_each_pair's_order": {"agree": 8, "disagree": 0, "too_close_to_tell": 13}, "mean_difference": -0.571, "mean_absolute_difference_as_percent_of_the_mean_size": 0.6, "mean_absolute_difference_in_changes_between_members_as_percent_of_their_mean_size": 37.4}, "HSE06 against r²SCAN+rVV10": {"on_each_member's_sign": {"agree": 7, "disagree": 0}, "on_each_pair's_order": {"agree": 8, "disagree": 0, "too_close_to_tell": 13}, "mean_difference": -8.74, "mean_absolute_difference_as_percent_of_the_mean_size": 8.7, "mean_absolute_difference_in_changes_between_members_as_percent_of_their_mean_size": 26.9}}}, {"quantity": "the polarisation that reverses by the layered hexagonal structure, in μC/cm²", "methods_and_checks": ["DFT, from structures that the learned potential PET-MAD proposed. Each semilocal functional has its own relaxations, and any other method is a single point on those of r²SCAN+rVV10. The nearest checks against measurements follow, for r²SCAN+rVV10. The polarisation, against the remanent one of AlScN, AlBN, AlYN, AlGdN, GaScN and ZnMgO films: 7% off on 15 values (mark 10%); the changes are 37% off; 6 of 6 go the right way. This met our marks."], "members": [{"member": "in quasi-random arrangement 1", "r²SCAN+rVV10": 126.2, "r²SCAN": 125.7, "PBEsol": 126.1, "LDA": 128.5}, {"member": "in quasi-random arrangement 2", "r²SCAN+rVV10": 126.3, "r²SCAN": 125.8, "PBEsol": 126.2, "LDA": 128.6}, {"member": "in quasi-random arrangement 3", "r²SCAN+rVV10": 126.6, "r²SCAN": 126.1, "PBEsol": 126.5, "LDA": 129.0}, {"member": "in quasi-random arrangement 4", "r²SCAN+rVV10": 126.2, "r²SCAN": 125.8, "PBEsol": 126.2, "LDA": 128.6}, {"member": "filling adjacent basal planes in turn", "r²SCAN+rVV10": 127.6, "r²SCAN": 127.1, "PBEsol": 127.4, "LDA": 130.0}, {"member": "confined to every second basal plane", "r²SCAN+rVV10": 126.4, "r²SCAN": 125.9, "PBEsol": 126.3, "LDA": 128.8}, {"member": "filling whole columns along c", "r²SCAN+rVV10": 125.4, "r²SCAN": 125.0, "PBEsol": 125.4, "LDA": 127.8}], "agreement": {"margin": 0.3, "all methods": {"on_each_member's_sign": {"agree": 7, "disagree": 0}, "on_each_pair's_order": {"agree": 12, "disagree": 0, "too_close_to_tell": 9}}, "r²SCAN against r²SCAN+rVV10": {"on_each_member's_sign": {"agree": 7, "disagree": 0}, "on_each_pair's_order": {"agree": 12, "disagree": 0, "too_close_to_tell": 9}, "mean_difference": -0.471, "mean_absolute_difference_as_percent_of_the_mean_size": 0.4, "mean_absolute_difference_in_changes_between_members_as_percent_of_their_mean_size": 6.6}, "PBEsol against r²SCAN+rVV10": {"on_each_member's_sign": {"agree": 7, "disagree": 0}, "on_each_pair's_order": {"agree": 12, "disagree": 0, "too_close_to_tell": 9}, "mean_difference": -0.0857, "mean_absolute_difference_as_percent_of_the_mean_size": 0.1, "mean_absolute_difference_in_changes_between_members_as_percent_of_their_mean_size": 10.5}, "LDA against r²SCAN+rVV10": {"on_each_member's_sign": {"agree": 7, "disagree": 0}, "on_each_pair's_order": {"agree": 13, "disagree": 0, "too_close_to_tell": 8}, "mean_difference": 2.37, "mean_absolute_difference_as_percent_of_the_mean_size": 1.9, "mean_absolute_difference_in_changes_between_members_as_percent_of_their_mean_size": 6.6}}}]}